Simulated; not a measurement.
{"formula": "Ba2MgTe3O12", "space_group": "R-3m", "property": "Bader charges", "method": {"name": "r²SCAN, with Bader's analysis of the density", "program": "our DFT code", "known_error": "In our tests on over 100 crystals, our DFT code's and VASP's mean charges of an element differed by 0.01 e in the median, and by about 0.3 e at most, in perchlorates, where our DFT code's match a calculation with all the electrons."}, "notes": ["A Bader charge is not an oxidation state: in a salt it's usually smaller, and in an alloy it also counts how the atoms share the space.", "Our own script averages the atoms' charges, and gives any maximum of the density on a bond between two like atoms of a non-metal or metalloid to those atoms.", "The values leave out spin–orbit coupling.", "The remaining notes are on the crystal's structure and ground state.", "The gap in r²SCAN is typically 20 to 30% too narrow, by our tests."], "values": {"mean_charges_e": {"Ba": 1.71, "Mg": 1.77, "Te": 3.46, "O": -1.3}, "mean_basin_volumes_Å3": {"Ba": 28.5, "Mg": 4.5, "Te": 8.5, "O": 14.6}}, "structure": {"cell": {"a": 7.28, "c": 17.138}, "sites": [["Ba", "6c", 0, 0, 0.3505], ["Mg", "3a", 0, 0, 0], ["Te", "9d", 0.5, 0, 0.5], ["O", "18h", 0.1307, 0.8693, 0.1916], ["O", "18h", 0.1389, 0.8611, 0.9392]], "relaxed_in": "r²SCAN", "starting_structure": "a calculated one from the Alexandria database"}, "ground_state": {"method": "r²SCAN", "program": "our DFT code", "energy_above_hull_meV_per_atom": 55, "magnetic_order": "none"}, "run_times": {"this_property": ["Our DFT code, r²SCAN single point with Bader charges (18 atoms, 175 k-points): 27 s on 4 vCPUs (AMD EPYC)."]}}